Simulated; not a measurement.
{"film": "amorphous Ga–Zn oxide (Ga:Zn = 5:1)", "defect": "an oxygen vacancy", "method": "Plane-wave PAW DFT in VASP 6.6.1, with the potentials In_d, Ga_d_GW, Zn, O and H, at 450 eV, in a periodic amorphous cell of about 72 metal atoms, made self-consistent at the one k-point (¼, ¼, ¼). Each run begins with a rough one in PBEsol, which in a charged cell gives a BRMIX warning, as it starts from neutral atoms. Every run is a single point at a structure that r²SCAN relaxed in our DFT code, in a cell that a learned potential had quenched. A defect's structure is a minimum from a search about one site. It needn't be the lowest there, nor its charge the stable one. The cell has one defect for about 100 O, and a uniform background cancels any charge. Its O are matched to the perfect film's by the least movement, which also names any vacant site, and a distance from the defect is from the nearest of that site and its H. r²SCAN and LAK are meta-GGAs, and HSE06 is a screened hybrid. A quadrupole coupling, as NMR sees it, is C_Q = eQV_zz/h, where V_zz is the largest principal value in size of the electric field gradient at the nucleus, with the atoms at rest and no spin. η is that tensor's asymmetry, from 0 to 1, and near 1 the sign of C_Q means little. Q is 2.85783 for ²H, −25.58 for ¹⁷O, 772 for ¹¹⁵In, 107 for ⁷¹Ga and 122 for ⁶⁷Zn, in mb (Pyykkö, Mol. Phys. 116, 1328, 2018), the last good to 8%. The cores are frozen, so their polarisation is left out. The atoms described are any H, any hydroxyl's O, the nearest metal to any H on metal and, where electrons are trapped, the nearby metal or pair of metals whose spheres gain most s electrons in r²SCAN. Beside an H, those must also match the metals that hold the electrons in our DFT code. If that leaves no O or no metal, the most changed one is added, which is that within 4 Å whose 1s level the defect moves most, up or down. In, Ga and Zn count as bonded to O within 2.65, 2.35 and 2.5 Å, and to H within 2.45, 2.2 and 2.25, and H to O within 1.3.", "film's_making": "The film is modelled by 8 cubic, periodic and stoichiometric cells of 174 atoms, with no surface and no hydrogen of their own. A learned potential cooled each from a melt, at 10 K/ps from 1,900 to 700 K, at no pressure. r²SCAN relaxed the cells to zero pressure, though a cube keeps a shear stress of about 1 GPa, and aged them: it put a vacancy (neutral, and +2) or a proton at each O, or a hydride beside each metal atom, relaxed, undid that and relaxed again, and kept any form that was over 0.04 eV lower with no O–O or metal–metal bond. A wider search can still find lower ones. A sputtered or ALD film isn't made so, and its structure may differ.", "known_errors": "Against PySCF's r²SCAN with all electrons in 11 small molecules, the gradients at In, Ga and Zn were on average 10 to 12% too small with the usual potentials, and 2 to 4% with semicore ones, which free the next s and p shells. With either they were about 4% too small at O, and 3% too large at H. In four cells of amorphous InGaZnO₄, semicore potentials raised In's by 10%, Ga's by 9% and Zn's by 4%. No value here is corrected for that. In five defects' cells with the usual potentials, a cutoff of 600 eV or four k-points moved an element's in r²SCAN by under 1% on average. No larger cell was tried, and no second code has repeated a film.", "lab_check": "Against seven measured couplings of Zn, Ga and O in crystalline oxides and hydroxides, r²SCAN's median miss was 20%, which misses our bar of 15%, LAK's 20% and HSE06's 18%. r²SCAN's were 20 to 26% too small at three Ga, 43% at the one Zn, and up to 17% too large at three O. With semicore potentials, which we tried afterwards, its median miss was 18%. We found none at In or H, or in a film.", "series": "Quadrupole couplings: oxygen vacancies in amorphous Ga–Zn oxide (Ga:Zn = 5:1)", "cell": {"name": "cell 2, site 131", "atoms_with_no_defect": "Ga60 Zn12 O102", "side_Å": 12.89, "film's_density_g/cm³": 5.2}, "charge": "0", "metals_about_the_vacant_site_in_the_perfect_film": "Ga2Zn", "atoms_within_4_Å_of_the_defect_or_described_below,_by_their_numbers_in_this_cell,_xyz_in_Å": "the vacant site: 0.00 0.00 0.00; Ga 50: -0.75 -1.01 -1.01; Ga 44: -1.36 0.99 0.50; Zn 60: 1.91 -1.10 1.09; O 87: -1.54 -0.35 1.95; O 81: 2.12 -1.06 -0.90; O 138: -0.50 2.50 -0.34; O 119: 0.07 -2.80 -0.81; O 125: 0.04 -0.83 -2.81; Ga 15: 1.74 -0.03 -2.42; O 130: -2.38 -1.79 -0.42; O 98: -1.00 2.09 2.09; Ga 3: -2.37 -1.88 1.40; Ga 35: -0.29 2.54 -2.16; O 118: 1.36 1.76 -2.57; O 172: 3.00 0.38 1.77; Ga 59: 0.28 3.41 1.08; O 122: -3.22 1.56 0.26; O 109: 1.28 -2.28 2.53; Ga 31: 1.80 -2.84 -1.45; O 116: -1.96 1.83 -2.54; Ga 11: -1.21 0.65 3.48", "nuclei": [{"nucleus": "¹⁷O of atom 130", "is": "the most changed O within 4 Å", "neighbours_(and_how_many_O_each_metal_has)": "Ga at 1.83 Å (4 O), Ga at 1.90 Å (3 O), Zn at 1.99 Å (4 O)", "from_the_defect_Å": 3.01, "in_the_perfect_film": "Ga at 1.83 Å (4 O), Ga at 1.85 Å (4 O), Zn at 2.04 Å (4 O)", "moved_from_there_Å": 0.24, "in_the_perfect_film_in_r²SCAN": {"C_Q_MHz": -4.87, "η": 0.94}, "C_Q_MHz": {"r²SCAN": 5.02, "LAK": 4.75, "HSE06": 5.12}, "η": {"r²SCAN": 0.76, "LAK": 0.81, "HSE06": 0.76}}, {"nucleus": "⁷¹Ga of atom 50", "is": "a metal with a share of the trapped electrons", "neighbours": "O at 1.90, 1.98 and 1.98 Å; nearest metal Ga at 2.58 Å", "from_the_defect_Å": 1.62, "in_the_perfect_film": "O at 1.83, 1.84, 1.87 and 1.88 Å; nearest metal Ga at 3.00 Å", "moved_from_there_Å": 0.33, "s_electrons_gained_in_r²SCAN": 0.12, "in_the_perfect_film_in_r²SCAN": {"C_Q_MHz": 20.0, "η": 0.41}, "C_Q_MHz": {"r²SCAN": 32.0, "LAK": 32.7, "HSE06": 32.8}, "η": {"r²SCAN": 0.39, "LAK": 0.44, "HSE06": 0.41}}, {"nucleus": "⁷¹Ga of atom 44", "is": "a metal with a share of the trapped electrons", "neighbours": "O at 1.94, 1.96, 1.96 and 1.98 Å; nearest metal Ga at 2.58 Å", "from_the_defect_Å": 1.76, "in_the_perfect_film": "O at 1.89, 1.89, 1.94, 1.94 and 1.94 Å; nearest metal Ga at 2.90 Å", "moved_from_there_Å": 0.22, "s_electrons_gained_in_r²SCAN": 0.06, "in_the_perfect_film_in_r²SCAN": {"C_Q_MHz": 14.3, "η": 0.18}, "C_Q_MHz": {"r²SCAN": 19.5, "LAK": 20.2, "HSE06": 20.0}, "η": {"r²SCAN": 0.36, "LAK": 0.44, "HSE06": 0.39}}], "other_atoms_within_4_Å": {"columns": "the atom (and its neighbours), its distance from the defect in Å, C_Q in MHz in the perfect film in r²SCAN, the same here in r²SCAN, LAK and HSE06, and η here in r²SCAN", "rows": ["Zn 60 (4 O) 2.46 16.6 25.5 26.0 25.9 0.45", "O 87 (Ga3) 2.51 4.68 4.19 3.86 4.39 0.69", "O 81 (Ga2Zn) 2.53 5.14 5.77 5.51 5.87 0.32", "O 138 (Ga3) 2.58 4.38 4.50 4.06 4.74 0.67", "O 119 (Ga3) 2.91 5.10 5.06 4.71 5.30 0.25", "O 125 (Ga3) 2.93 6.31 6.16 5.85 6.30 0.46", "Ga 15 (4 O) 2.98 -20.9 -15.5 -15.6 -16.0 0.90", "O 98 (Ga4) 3.12 3.06 3.26 3.03 3.42 0.32", "Ga 3 (4 O) 3.34 11.9 -7.9 -7.9 -8.3 0.76", "Ga 35 (4 O) 3.35 20.5 25.2 25.0 25.8 0.65", "O 118 (Ga3) 3.40 5.67 5.53 5.06 5.78 0.06", "O 172 (Ga2Zn) 3.50 5.18 5.25 4.82 5.46 0.39", "Ga 59 (5 O) 3.59 -18.8 -17.8 -18.0 -18.5 0.16", "O 122 (Ga3) 3.59 6.28 6.15 5.71 6.36 0.37", "O 109 (Ga2Zn) 3.64 5.38 5.47 5.09 5.67 0.35", "Ga 31 (4 O) 3.66 13.3 11.9 11.9 12.2 0.49", "O 116 (Ga2Zn) 3.69 4.85 5.35 5.00 5.53 0.39", "Ga 11 (5 O) 3.75 -17.2 -16.0 -16.1 -16.6 0.54"]}, "run_times": ["r²SCAN ground state, with core levels and field gradients, in VASP, 2 runs (173 to 174 atoms): 493 to 881 s each on 16 vCPUs (AMD EPYC, Intel Xeon).", "LAK ground state, with core levels and field gradients, in VASP (173 atoms): 471 s on 16 vCPUs (Intel Xeon).", "HSE06 ground state, with core levels and field gradients, in VASP (173 atoms): 3,853 s on 16 vCPUs (Intel Xeon)."]}